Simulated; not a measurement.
{"formula": "Mn3Al9Si", "space_group": "P6_3/mmc", "property": "Bader charges", "method": {"name": "r²SCAN, with Bader's analysis of the density", "program": "our DFT code", "known_error": "In our tests on over 100 crystals, our DFT code's and VASP's mean charges of an element differed by 0.01 e in the median, and by about 0.3 e at most, in perchlorates, where our DFT code's match a calculation with all the electrons."}, "notes": ["Sites are numbered by element in the order of the structure's list, and are given only where an element's atoms differ by 0.05 e or more.", "A Bader charge is not an oxidation state: in a salt it's usually smaller, and in an alloy it also counts how the atoms share the space.", "Our own script averages the atoms' charges, and gives any maximum of the density on a bond between two like atoms of a non-metal or metalloid to those atoms.", "Electrons between the atoms, as in an electride, count as an atom's unless the density has a maximum there.", "The remaining notes are on the crystal's structure and ground state.", "r²SCAN can give a metal moments that are too large, or that the real one lacks, and can choose the wrong order."], "structure": {"cell": {"a": 7.467, "c": 7.682}, "sites": [["Mn", "6h", 0.1166, 0.2332, 0.25], ["Al", "6h", 0.4573, 0.9146, 0.25], ["Al", "12k", 0.2025, 0.405, 0.5619], ["Si", "2a", 0, 0, 0]], "relaxed_in": "r²SCAN", "starting_structure": "a calculated one from the Materials Project"}, "values": {"mean_charges_e": {"Mn": -2.2, "Al": 0.89, "Si": -1.37}, "charges_of_unlike_sites_e": {"Al1": 1.0, "Al2": 0.83}, "mean_basin_volumes_Å3": {"Mn": 20.9, "Al": 11.8, "Si": 17.1}}, "ground_state": {"method": "r²SCAN", "program": "our DFT code", "energy_above_hull_meV_per_atom": 0, "magnetic_order": "ferromagnetic"}, "run_times": {"this_property": ["Our DFT code, r²SCAN single point with Bader charges (26 atoms, 392 k-points, spin-polarised): 96 s on 16 vCPUs (Intel Xeon)."]}}